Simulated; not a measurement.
{"formula": "IrV3O9", "space_group": "C2/c", "property": "doping limits", "method": {"name": "r²SCAN supercells of the charged native defects, at one k-point, corrected for their size, and set against HSE06's band edges", "program": "VASP 6.6.1, with our DFT code for the band edges and the permittivity, and pydefect 0.10.1 for the correction", "known_error": "Where two crystals' limits differed by 0.75 eV or more, the one with the lower value had reached the higher measured carrier density in 26 of 26 p-type pairs, mostly against three oxides, and 36 of 47 n-type ones, and in wide gaps the limits can be too hopeful by 0.7 eV or more."}, "notes": ["The limits are from vacancies of Ir, V and O; interstitial Ir, V and O; the antisites O on Ir, O on V, Ir on O, V on O, V on Ir and Ir on V. Of the sites of O, only three were calculated. Net charges are in brackets, with any spin. With its electrons paired, each is taken at its usual charges, or, if it has none, at growing charges of both signs, up to one that is too great for it, and beyond 4 only as far as its ions' full charges lead. Unpaired electrons are tried where one of those states has a level for them. A listed state needn't be the defect's stable one anywhere in the gap, and at a high charge may include carriers that the host traps beside it. The supercell has 78 atoms, and its images lie 10.1 Å apart. There, at one mean-value k-point, away from Γ, VASP relaxed 119 defect structures with PBEsol, and then, with r²SCAN, each defect's best at each charge that it held. A relaxation stops, often at its first step in the second functional, once it is predicted to gain under 4 meV more in the first or 8 meV in the second, and that gain is counted. One that runs out of steps may have up to 50 meV left. The size correction (after Kumagai and Oba) uses a static permittivity of 10.7 to 13.1 by axis.", "A limit is the Fermi level at which the first of these native defects costs nothing, and says nothing of whether a dopant dissolves or is shallow."], "caution": "The crystal's structure or ground state is in some doubt; see the notes after the results.", "structure": {"cell": {"a": 14.072, "b": 6.981, "c": 10.053, "beta": 126}, "sites": [["Ir", "4c", 0.25, 0.25, 0], ["V", "4e", 0, 0.4746, 0.25], ["V", "8f", 0.1221, 0.1002, 0.1814], ["O", "4a", 0, 0, 0], ["O", "8f", 0.0732, 0.327, 0.1953], ["O", "8f", 0.1026, 0.3922, 0.9095], ["O", "8f", 0.1619, 0.0392, 0.8418], ["O", "8f", 0.2314, 0.1254, 0.1613]], "relaxed_in": "r²SCAN", "starting_structure": "a calculated one from the Alexandria database"}, "values": {"host_band_gap_eV": 1.67, "p_type_limit_above_valence_band_eV": 0.66, "n_type_limit_below_conduction_band_eV": 0.29, "growth_for_these_limits": "the only one that competing phases leave"}, "ground_state": {"method": "r²SCAN", "program": "our DFT code", "energy_above_hull_meV_per_atom": 4, "magnetic_order": "none"}, "notes_on_the_results": {"notes": ["Aligned by the mean electrostatic potential, HSE06's valence-band top lies 0.53 eV below r²SCAN's, and its conduction-band bottom 0.40 eV above r²SCAN's, whose gap is 0.73 eV with the supercell's settings. These values leave out spin–orbit coupling, which narrows the ground state's gap by 0.07 eV. The chemical potentials are bounded by the crystal's competing phases, calculated in our DFT code with r²SCAN at 0 K, and by O₂ at 1000 K and 1 bar, with free energies from CODATA and the NIST-JANAF tables. Any lower form of its own formula is ignored. These energies put the crystal 4 meV per atom above its competing phases of other formulas, which is within the functional's error, so it is taken as level with them, which narrows the chemical potentials' range or fixes them.", "p-type limit: 0.66 eV, counted from the valence-band top into the gap. With the Fermi level there, V on Ir (+, spin 1/2) costs nothing. This is with chemical potentials, counted from the elements at 0 K, of −0.04 eV for Ir, −5.16 eV for V and −1.40 eV for O, in equilibrium with solid IrO₂ from the Materials Project, solid V₆O₁₃ from the Materials Project and solid V₂O₅ from our own calculations. The limit depends on how stable solid V₂O₅ really is, for which only a predicted structure was used.", "In that growth, with the Fermi level at the valence-band top, the formation energies, in the order in which the donors would pin it, are −0.66 eV for V on Ir (+, spin 1/2), −0.72 eV for V on Ir (2+), 3.08 eV for interstitial V (3+), 2.35 eV for interstitial V (2+, spin 3/2), 5.02 eV for V on O (4+, spin 1/2), 4.46 eV for V on O (3+, spin 1), 4.51 eV for V on O (2+, spin 3/2), 2.33 eV for interstitial Ir (+), 3.77 eV for Ir on O (+) and 5.55 eV for V on O (+, spin 1). Where a defect costs more at a greater charge, by these energies it never takes that charge with the Fermi level in the gap. V on Ir (+, spin 1/2) has 6 O at 1.88 to 1.94 Å, where Ir had 6 O at 1.98 Å.", "n-type limit: 0.29 eV, counted from the conduction-band bottom into the gap. With the Fermi level there, interstitial O (2−) costs nothing. By HSE06's edges that is too near the edge to tell whether n-type doping is hindered. This is in the same growth. The limit depends on how stable solid V₂O₅ really is, for which only a predicted structure was used.", "In that growth, with the Fermi level at the conduction-band bottom, the formation energies, in the order in which the acceptors would pin it, are −0.58 eV for interstitial O (2−), 0.39 eV for the Ir vacancy (3−), 4.26 eV for the V vacancy (5−), 2.27 eV for Ir on V (2−), 3.59 eV for O on Ir (3−), 3.86 eV for the V vacancy (3−, spin 1), 5.07 eV for O on V (3−), 3.86 eV for the V vacancy (2−, spin 1/2), 2.31 eV for Ir on V (−, spin 1/2), 5.02 eV for O on V (2−, spin 1/2), 4.01 eV for the V vacancy (−, spin 2), 4.29 eV for Ir on O (−), 5.88 eV for O on Ir (−), 6.57 eV for V on O (−, spin 1) and 7.04 eV for O on V (−). Where a defect costs more at a greater charge, by these energies it never takes that charge with the Fermi level in the gap. Interstitial O (2−) has 2 V at 1.70 to 1.98 Å, and one V atom has moved 1.0 Å towards it.", "The O vacancy (2+), the O vacancy (+), interstitial Ir (3+), interstitial Ir (2+), interstitial V (5+), interstitial V (4+), O on Ir (+), O on V (+), Ir on O (3+), Ir on O (2+), V on O (5+) and O on Ir (2−) are left out, since each doesn't hold that charge here, and takes electrons from the valence band or from distant atoms. The V vacancy (4−), O on Ir (5−), O on Ir (4−), O on V (5−), O on V (4−), Ir on O (3−), Ir on O (2−), V on O (3−) and V on O (2−) are left out, since each doesn't hold that charge here, and gives electrons to the conduction band or to distant atoms. Whether a defect holds a charge was tested only in PBEsol or r²SCAN, so a state that is left out might be held with the Fermi level between r²SCAN's band edge and HSE06's. The n-type limit lies beyond r²SCAN's own band edge, so such a state could pin the Fermi level sooner. A hole or an electron in a wide orbital that is made of a band's own states is taken to move with that band's edge from r²SCAN to HSE06. The formation energies above include that change, which is 0.80 eV for the V vacancy (5−), 1.07 eV for O on V (−) and 0.40 eV for V on O (−, spin 1).", "The remaining notes are on the crystal's structure and ground state.", "In our tests on compounds of Rh, Ir, Pd, Pt or Au with oxygen or a halogen, so narrow a gap in r²SCAN was typically 45 to 65% narrower than HSE06's, which may itself be too wide."]}, "run_times": {"this_property": ["Our DFT code, r²SCAN single point (26 atoms, 30 k-points): 15 s on 4 vCPUs (Intel Xeon).", "Our DFT code, HSE06 single point with band energies (26 atoms, 45 k-points, bands at 3 k-points): 7.9 min on 16 vCPUs (Intel Xeon).", "Our DFT code, r²SCAN single point with band energies (26 atoms, 60 k-points, bands at 4 k-points): 13 s on 16 vCPUs (Intel Xeon).", "Our DFT code, r²SCAN DFPT Γ-point phonons, permittivity and Born charges with their ground state (26 atoms, 60 k-points, further k-points of its own for the field's response): 5.2 min on 16 vCPUs (Intel Xeon).", "pydefect, finite-size charge corrections, 155 runs: 1 to 3 s each on 4 vCPUs, summing to 6.3 min.", "Its runs, timed or not, include those on the perfect crystal, and any on an element, but not those behind its hull of competing phases."]}}